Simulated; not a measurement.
{"formula": "Nb4Ir5Ga", "space_group": "Pmmm", "property": "Mössbauer parameters", "of": {"nucleus": "193Ir"}, "method": {"name": "r²SCAN", "program": "dft", "known_error": "These runs use's own PAW data, which differ from the ground state's."}, "notes": ["Spin–orbit coupling is left out, which can move the gradients at and beside Ir. In our tests it moved some heavy elements' by next to nothing, and Bi's in Bi₂Se₃ by over half."], "caution": "Some of these results are doubtful; see the notes after them.", "structure": {"cell": {"a": 2.864, "b": 3.8, "c": 14.291}, "sites": [["Nb", "2q", 0, 0, 0.0982], ["Nb", "2q", 0, 0, 0.3024], ["Ir", "1f", 0.5, 0.5, 0], ["Ir", "2t", 0.5, 0.5, 0.2011], ["Ir", "2t", 0.5, 0.5, 0.4043], ["Ga", "1c", 0, 0, 0.5]], "relaxed_in": "r²SCAN", "starting_structure": "a calculated one from the Alexandria database"}, "values": {"sites": {"Ir1": {"isomer_shift_mm_per_s": 1.31, "quadrupole_splitting_mm_per_s": -0.42, "Vzz_1e21_V_per_m2": -2.74, "asymmetry": 0.11, "Vzz_axis": "along a (towards a neighbouring Ir)"}, "Ir2": {"isomer_shift_mm_per_s": 1.11, "quadrupole_splitting_mm_per_s": 1.23, "Vzz_1e21_V_per_m2": 7.54, "asymmetry": 0.6, "Vzz_axis": "along b"}, "Ir3": {"isomer_shift_mm_per_s": 0.26, "quadrupole_splitting_mm_per_s": 3.01, "Vzz_1e21_V_per_m2": 19.1, "asymmetry": 0.37, "Vzz_axis": "along b"}}, "mean_isomer_shift_mm_per_s": 0.81}, "ground_state": {"method": "r²SCAN", "program": "dft", "energy_above_hull_meV_per_atom": 69, "magnetic_order": "none"}, "notes_on_the_results": {"notes": ["The parameters are for atoms at rest. Velocities are for the γ ray of 73 keV. The splitting has the sign of eQVzz, for the ground level's tabulated quadrupole moment Q of +751 mb (Stone, IAEA, INDC(NDS)-0833, 2021). A site's number counts its element's sites in the structure's order.", "At Ir1, a coarser mesh of k-points changes the quadrupole splitting by 0.03 mm/s.", "By Löwdin's projections in the DFT code, Ir1's d orbitals hold 7.89 electrons, and dxy + dx²−y² − (dxz + dyz)/2 − dz² is −0.01, with z along the axis of Vzz; Ir2's d orbitals hold 7.91 electrons, and dxy + dx²−y² − (dxz + dyz)/2 − dz² is −0.01, with z along the axis of Vzz; Ir3's d orbitals hold 7.99 electrons, and dxy + dx²−y² − (dxz + dyz)/2 − dz² is −0.01, with z along the axis of Vzz. These counts move charge from anions to cations, so they compare only between sites with like neighbours, and to about 0.03 electron. A positive imbalance makes Vzz more positive, but uneven p orbitals, which aren't counted, often outweigh it.", "The isomer shift is against Ir metal, from the density at the nucleus by a straight line that is fitted to the measured shifts of 7 sites. So few sites make the known error itself unsure, and five of them are complex ions, which we calculated in salts of our own choice."]}, "run_times": {"this_property": ["r²SCAN single point with electric field gradients (10 atoms, 2,400 k-points): 65 s on 4 vCPUs (Intel Xeon).", "r²SCAN single point with electric field gradients on a coarser k-mesh as a check (10 atoms, 1,152 k-points): 2.2 min on 4 vCPUs (Intel Xeon).", "r²SCAN single point (10 atoms, 588 k-points): 33 s on 4 vCPUs (AMD EPYC).", "Together these used 15 vCPU-minutes."]}}